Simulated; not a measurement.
{"formula": "Rb2TiF6", "space_group": "P6_3mc", "property": "Seebeck coefficient against doping and temperature", "of": {"carriers": "electrons"}, "method": {"name": "Boltzmann equation at a constant relaxation time, on r²SCAN's bands with spin–orbit coupling", "program": "The DFT code and BoltzTraP2 26.3.1", "known_error": "In our only tests with gaps over 1 eV in r²SCAN, on three oxides and TiCoSb, whose gaps reach 2.2 eV, it fell short of all 14 measured coefficients, typically by a third. Our checks add no k-points between the lines that a note describes, so a value can occasionally be off by several times what they show, above all where many bands cross near an edge, as in a supercell."}, "notes": ["Each mass is that of one parabolic band with as many electrons and the same conductivity or Seebeck coefficient.", "The values without an axis are for grains of all orientations side by side.", "While one sign of carrier conducts, the coefficient depends on how the relaxation time changes with energy, and not on its length. The second set of values has scattering in proportion to the density of states, which in doped crystals missed measurements by more, nearly always falling short, and sometimes had the wrong sign.", "Doping only moves the Fermi level in the static crystal's bands, which is crude at 10²¹ per cm³. Phonon drag and polarons are left out, and whether the crystal can be so doped or so heated isn't calculated.", "The remaining notes are on the crystal's structure and ground state.", "The gap of a halide in r²SCAN is typically 25 to 35% too narrow, by our tests."], "caution": "Some of these results are doubtful; see the notes after them.", "values": {"net_doping_per_cm3": [1e+18, 1e+19, 1e+20, 1e+21], "seebeck_coefficient_microvolt_per_K": {"300 K": [-898, -699, -500, -301], "600 K": [-910, -712, -513, -313], "900 K": [-913, -714, -516, -315]}, "seebeck_coefficient_with_scattering_by_density_of_states_microvolt_per_K": {"300 K": [-911, -712, -514, -314], "600 K": [-917, -718, -520, -319], "900 K": [-917, -718, -520, -319]}, "seebeck_coefficient_by_axis_microvolt_per_K": {"a": {"300 K": [-897, -699, -500, -301], "600 K": [-910, -712, -513, -313], "900 K": [-912, -714, -515, -315]}, "c": {"300 K": [-900, -702, -503, -304], "600 K": [-915, -716, -518, -318], "900 K": [-916, -718, null, -319]}}, "conductivity_over_relaxation_time_1e18_per_ohm_m_s": {"300 K": [0.00029, 0.0029, 0.029, 0.28], "600 K": [0.00017, 0.0017, 0.017, 0.16], "900 K": [0.00012, 0.0012, 0.011, 0.11]}, "conductivity_over_relaxation_time_by_axis_1e18_per_ohm_m_s": {"a": {"300 K": [0.00041, 0.0041, 0.041, 0.4], "600 K": [0.00023, 0.0023, 0.023, 0.23], "900 K": [0.00016, 0.0016, 0.016, 0.16]}, "c": {"300 K": [5.9e-05, 0.00059, 0.0059, 0.057], "600 K": [3.5e-05, 0.00035, 0.0035, 0.034], "900 K": [2.4e-05, 0.00024, null, 0.024]}}, "fermi_level_above_the_conduction_band_bottom_eV": {"300 K": [-0.24, -0.18, -0.12, -0.06], "600 K": [-0.51, -0.39, -0.27, -0.15], "900 K": [-0.78, -0.6, -0.42, -0.24]}, "conductivity_mass_in_electron_masses": {"300 K": [96, 96, 97, 99], "600 K": [170, 170, 170, 170], "900 K": [240, 240, 240, 250]}, "seebeck_mass_in_electron_masses": {"300 K": [23, 23, 23, 22], "600 K": [13, 13, 13, 12], "900 K": [8.6, 8.6, 8.5, 8.3]}, "highest_power_factor_over_relaxation_time_1e10_W_per_m_K2_s": {"300 K": 2.6, "600 K": 1.6, "900 K": 1.1}, "doping_at_that_power_factor_per_cm3": {"300 K": 1e+21, "600 K": 1e+21, "900 K": 1e+21}, "seebeck_coefficient_at_that_power_factor_microvolt_per_K": {"300 K": -301, "600 K": -313, "900 K": -315}, "gap_of_these_bands_eV": 5.58}, "structure": {"cell": {"a": 5.999, "c": 9.617}, "sites": [["Rb", "2a", 0, 0, 0], ["Rb", "2b", "1/3", "2/3", 0.2256], ["Ti", "2b", "1/3", "2/3", 0.8399], ["F", "6c", 0.1818, 0.8182, 0.7347], ["F", "6c", 0.4787, 0.5213, 0.9556]], "relaxed_in": "r²SCAN", "starting_structure": "a calculated one from the Materials Cloud three-dimensional crystals database, as copied in the data set Massive Atomic Diversity"}, "ground_state": {"method": "r²SCAN", "program": "dft", "energy_above_hull_meV_per_atom": 8, "magnetic_order": "none"}, "notes_on_the_results": {"notes": ["The electrons are so heavy that they may hop rather than move in bands, which the calculation assumes.", "The bands have a gap of 5.58 eV, against a gap of 5.59 eV without spin–orbit coupling.", "Within 0.3 eV of their bottom, the conduction bands have minima at L (one valley, shared by 2 bands), at A (one valley, shared by 2 bands, 0.01 eV higher), at Γ (one valley, 0.04 eV higher) and at A (one valley, 0.05 eV higher). Valleys with a barrier of under 15 meV between them count as one. Where two bands cross, the interpolation can make the crossing look like a valley.", "The sums count the calculated bands' states within 1.2 eV of the band edges, with BoltzTraP2's limit on the Fermi function's argument (fd._FD_XMAX) set to 60. For the second set, our script finds the mean squared velocity at each energy in bins of 0.005 meV, on up to eight randomly shifted k-meshes.", "BoltzTraP2 interpolated the bands from 72 k-points that symmetry leaves distinct, and misses further points near the edges by about 1 meV. The crystal's lattice planes lie up to 9.6 Å apart, so each k-point near a band edge was put on a line of 16 across the zone, at right angles to those planes. As a check, the sums were repeated with lines of half as many, and with a Fourier series that is smoother from one line to the next, each time with other random shifts. That changes the given tables of Seebeck coefficients and conductivities by 5% or less, with a coefficient's size taken as at least 86 μV/K and at most 500. Any that it changes by over 5%, or doesn't give, is null, as is an axis's coefficient wherever its conductivity is. So is any mass or power factor that rests on one, or itself changes by over 10%, or whose best doping isn't settled.", "The highest power factor is sought among the dopings of 10¹⁷ to 10²¹ per cm³ that give the coefficient the carriers' own sign, and leave the Fermi level within 0.5 eV of the gap. At 300, 600 and 900 K it is still rising at one of those limits.", "The remaining notes are on the crystal's structure and ground state.", "The crystal lies 8 meV per atom above another structure of this formula, one built by analogy with a form of Rb₂HfF₆, in space group P-3m1."]}, "run_times": {"this_property": ["r²SCAN+SOC single point with band energies, 2 runs (18 atoms, 48 k-points): 16 s (bands at 24 k-points) and 16 s (bands at 36 k-points) on 16 vCPUs (AMD EPYC).", "r²SCAN+SOC single point with band energies (18 atoms, 48 k-points, bands at 54 k-points): 4.0 min on 4 vCPUs (Intel Xeon).", "BoltzTraP2, band interpolation and Boltzmann transport, 3 runs (18 atoms, 48 bands): from 42 s (40 irreducible k-points) to 51 s (72 irreducible k-points) on 4 vCPUs (AMD EPYC), summing to 2.4 min.", "BoltzTraP2, band interpolation and search for valleys (18 atoms, 48 bands, 24 irreducible k-points): 4 s on 4 vCPUs (AMD EPYC).", "Together these used 34 vCPU-minutes."]}}